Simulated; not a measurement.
{"formula": "La14InAl", "space_group": "P4/mmm", "property": "Bader charges", "method": {"name": "r²SCAN, with Bader's analysis of the density", "program": "our DFT code", "known_error": "In our tests on over 100 crystals, our DFT code's and VASP's mean charges of an element differed by 0.01 e in the median, and by about 0.3 e at most, in perchlorates, where our DFT code's match a calculation with all the electrons."}, "notes": ["Sites are numbered by element in the order of the structure's list, and are given only where an element's atoms differ by 0.05 e or more.", "A Bader charge is not an oxidation state: in a salt it's usually smaller, and in an alloy it also counts how the atoms share the space.", "Our own script averages the atoms' charges, and gives any maximum of the density on a bond between two like atoms of a non-metal or metalloid to those atoms."], "caution": "Some of these results are doubtful; see the notes after them.", "structure": {"cell": {"a": 7.309, "c": 10.397}, "sites": [["La", "1a", 0, 0, 0], ["La", "1c", 0.5, 0.5, 0], ["La", "2e", 0, 0.5, 0.5], ["La", "2f", 0, 0.5, 0], ["La", "8r", 0.2535, 0.2535, 0.2601], ["In", "1b", 0, 0, 0.5], ["Al", "1d", 0.5, 0.5, 0.5]], "relaxed_in": "r²SCAN", "starting_structure": "a calculated one from the Alexandria database"}, "values": {"mean_charges_e": null}, "ground_state": {"method": "r²SCAN", "program": "our DFT code", "energy_above_hull_meV_per_atom": 29, "magnetic_order": "antiferromagnetic"}, "notes_on_the_results": {"notes": ["A run for this analysis departs from the ground state's: a moment differs by 0.37 μB. So one of the two isn't converged, or they are in different states. For that reason its figures, which follow, don't count as the crystal's values.", "Bader charges, in e, as each element's mean: La +0.23, In −1.67 and Al −1.60.", "Where an element's atoms differ, their charges by site are: La1 −0.15, La2 −0.18, La3 +0.45, La4 +0.04 and La5 +0.33.", "The atoms' regions have mean volumes, in Å³, of: La 33.9, In 41.9 and Al 38.8.", "The remaining notes are on the crystal's structure and ground state.", "Only some starts reach its moments, and DFT often gives such a metal moments that the real one lacks, so this one's may not be real.", "Against the structure on which the magnetic orders were first compared, the lowest one's relaxation strains the crystal by up to 2.0%."]}, "run_times": {"this_property": ["Our DFT code, r²SCAN single point with Bader charges, 2 runs (32 atoms, 196 k-points, spin-polarised): 6.8 to 9.0 min each on 16 vCPUs (AMD EPYC)."]}}